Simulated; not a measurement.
{"formula": "TlAcSeS", "space_group": "R3m", "property": "refractive index and optical absorption", "method": {"name": "r²SCAN+rVV10 by independent particles, moved to HSE06's gap, without excitons, local fields, phonons or spin–orbit coupling", "program": "dft", "known_error": "In our tests on 54 crystals with direct gaps over 1.2 eV, it missed the refractive index measured below the gap by 3% on average, while Abbe numbers were about a quarter too high, and absorption near the edge was often only half the measured."}, "notes": ["If p, d or f levels of Tl form a band edge, spin–orbit coupling mixes them, which can shrink the spread between polarisations.", "The onsets share the error of HSE06's gap. In our tests on 150 semiconductors to which it gave 1 to 4 eV, HSE06 missed the measured gap by 0.3 eV on average, and was up to about 1 eV too narrow in ionic ones.", "Coordinates of k are in the reciprocal axes of the conventional cell.", "The remaining notes are on the crystal's structure and ground state.", "The gap in r²SCAN+rVV10 is typically 20 to 30% too narrow, by our tests.", "With spin–orbit coupling a gap in r²SCAN+rVV10 is usually too narrow, so it needn't be nearer the real one than the gap without."], "caution": "Some of these results are doubtful; see the notes after them.", "values": {"refractive_index_at_long_wavelengths": 2.54, "electronic_permittivity": 6.45, "refractive_index_at_589_nm": 2.74, "refractive_index_at_589_nm_by_polarisation": {"across c": 2.74, "along c": 2.73}, "birefringence_at_long_wavelengths": 0.015, "birefringence_at_589_nm": 0.015, "abbe_number": null, "onset_of_direct_absorption_at_1_per_μm_eV": 3.11, "onset_above_band_gap_eV": 0.5, "onset_of_direct_absorption_at_10_per_μm_eV": 3.68, "direct_absorption_at_589_nm_per_μm": 0, "efficiency_of_an_ideal_solar_cell_0.5_μm_thick_by_direct_absorption_percent": 5.5}, "structure": {"cell": {"a": 4.477, "c": 22.332}, "sites": [["Tl", "3a", 0, 0, 0], ["Ac", "3a", 0, 0, 0.4966], ["Se", "3a", 0, 0, 0.2424], ["S", "3a", 0, 0, 0.764]], "relaxed_in": "r²SCAN+rVV10", "starting_structure": "a calculated one from the Alexandria database"}, "ground_state": {"method": "r²SCAN+rVV10", "program": "dft", "energy_above_hull_meV_per_atom": 49, "magnetic_order": "none"}, "notes_on_the_results": {"notes": ["Every transition is moved up by 0.26 eV, which makes the least direct gap 2.61 eV, as in HSE06. That is also its band gap.", "The transition across r²SCAN+rVV10's least direct gap, at the zone-boundary point k = (0, 0, 1.5), is allowed: its Kane energy 2|p|²/m is 1.64 eV, as a mean over polarisations (0.00 across c and 4.9 along c).", "Direct absorption that is under 1 per μm, but can still matter in a thick piece, begins at the least direct gap of 2.61 eV.", "Some polarisation reaches 1 per μm at 2.70 eV, and at 3.18 eV all of them do, a spread of 0.48 eV. By axis, it is first reached at 3.18 eV across c and 2.70 eV along c.", "Up to 10 eV, the mean ε₂, smoothed by 0.1 eV, has peaks of 16 at 4.9 eV and 3.7 at 8.2 eV.", "The mean index rises by 0.1806 from 656 to 486 nm, for an Abbe number of 9.6, which doesn't count, since the crystal absorbs at or near those wavelengths.", "Sunlight (AM1.5G) offers 4.9 mA/cm² above the band gap of 2.61 eV, of which a film 500 nm thick on a mirror, with no reflection at its front, absorbs 2.6. With only the radiative loss of a perfect absorber with that gap, a film's efficiency would be 5.5%.", "Spin–orbit coupling, which is left out, narrows the least direct gap by 0.15 eV, and may move the onsets by as much."]}, "run_times": {"this_property": ["HSE06 single point with band energies (4 atoms, 75 k-points, bands at 6 k-points): 21 s on 16 vCPUs (AMD EPYC).", "r²SCAN+rVV10 single point with independent-particle optics, 2 runs (4 atoms, 196 k-points): 25 s (1 k-point for the optics, 21 empty bands) and 6.7 min (36 empty bands, k·p interpolation between the k-points) on 4 vCPUs (Intel Xeon).", "Together these used 34 vCPU-minutes."]}}